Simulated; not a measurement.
{"formula": "Bi2ZnS4", "space_group": "Fd-3m", "property": "Bader charges", "method": {"name": "r²SCAN+rVV10, with Bader's analysis of the density", "program": "our DFT code", "known_error": "In our tests on over 100 crystals, our DFT code's and VASP's mean charges of an element differed by 0.01 e in the median, and by about 0.3 e at most, in perchlorates, where our DFT code's match a calculation with all the electrons."}, "notes": ["A Bader charge is not an oxidation state: in a salt it's usually smaller, and in an alloy it also counts how the atoms share the space.", "Our own script averages the atoms' charges, and gives any maximum of the density on a bond between two like atoms of a non-metal or metalloid to those atoms.", "The values leave out spin–orbit coupling.", "The remaining notes are on the crystal's structure and ground state.", "Without spin–orbit coupling, the gap in r²SCAN+rVV10 of a compound of Pb, Bi or Po can be far wider than the real one, as it is in PbTe and Bi₂Te₃.", "With spin–orbit coupling a gap in r²SCAN+rVV10 is usually too narrow, so it needn't be nearer the real one than the gap without."], "caution": "The crystal's structure or ground state is in some doubt; see the notes after the results.", "structure": {"origin_choice": 2, "cell": {"a": 11.141}, "sites": [["Bi", "16c", 0, 0, 0], ["Zn", "8b", 0.375, 0.375, 0.375], ["S", "32e", 0.2522, 0.2522, 0.2522]], "relaxed_in": "r²SCAN+rVV10", "starting_structure": "a calculated one from the Alexandria database"}, "values": {"mean_charges_e": {"Bi": 1.39, "Zn": 1.01, "S": -0.94}, "mean_basin_volumes_Å3": {"Bi": 21.3, "Zn": 14.3, "S": 29.0}}, "ground_state": {"method": "r²SCAN+rVV10", "program": "our DFT code", "energy_above_hull_meV_per_atom": 91, "magnetic_order": "none"}, "notes_on_the_results": {"notes": ["The remaining notes are on the crystal's structure and ground state.", "Another structure of this formula, one built by analogy with a form of Bi₂HgS₄, in space group C2/m, lies 26 meV per atom below the crystal."]}, "run_times": {"this_property": ["Our DFT code, r²SCAN+rVV10 single point with Bader charges (14 atoms, 5×5×5 k-mesh): 25 s on 4 vCPUs (AMD EPYC)."]}}